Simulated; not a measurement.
{"formula": "BaLaMgTaO6", "space_group": "F-43m", "property": "piezoelectric response", "method": {"name": "r²SCAN, from the Berry phases and stresses of strained cells, the Born charges and the vibrations at Γ, at 0 K", "program": "dft", "known_error": "In our tests of r²SCAN on three crystals like wurtzite, d₃₃ was 2 to 20% from the measured one, and a soft crystal's coefficients, or those whose electrons' and atoms' parts largely cancel, can be much further off."}, "notes": ["The values leave out spin–orbit coupling.", "The remaining notes are on the crystal's structure and ground state.", "In a wide-gap oxide of Ti, V, Nb, Ta, Mo or W, the gap in r²SCAN is typically 0 to 15% below the measured edge of absorption, by our tests."], "caution": "Some of these results are doubtful; see the notes after them.", "values": {"largest_longitudinal_e_C_per_m2": null, "largest_longitudinal_d_pC_per_N": null, "largest_shear_d_pC_per_N": null, "size_of_hydrostatic_d_pC_per_N": null, "largest_longitudinal_g_mV_m_per_N": null, "largest_thickness_coupling_k2_percent": null, "largest_shear_thickness_coupling_k2_percent": null, "largest_clamped_film_e31f_C_per_m2": null, "largest_harvesting_figure_GPa": null, "e_C_per_m2": null, "d_pC_per_N": null}, "structure": {"cell": {"a": 8.049}, "sites": [["Ba", "4a", 0, 0, 0], ["La", "4b", 0.5, 0.5, 0.5], ["Mg", "4c", 0.25, 0.25, 0.25], ["Ta", "4d", 0.75, 0.75, 0.75], ["O", "24g", 0.5044, 0.25, 0.25]], "relaxed_in": "r²SCAN", "starting_structure": "a calculated one from the Materials Project"}, "ground_state": {"method": "r²SCAN", "program": "dft", "energy_above_hull_meV_per_atom": 58, "magnetic_order": "none"}, "notes_on_the_results": {"notes": ["No reliable coefficients were found. A vibration at Γ is imaginary, at 197i cm⁻¹, so in r²SCAN the crystal would distort, unless zero-point motion or heat holds it. The response to a strain is given only at a minimum. That vibration's kinetic energy is 100% O. Moving the atoms along the vibration at 197i cm⁻¹ would lower the space group to I-4, R3 or Cm, or further, depending on how its components are combined."]}, "run_times": {"this_property": ["r²SCAN DFPT Γ-point phonons, permittivity and Born charges with their ground state (10 atoms, 4×4×4 k-mesh, further k-points of its own for the field's response): 50 s on 4 vCPUs (Intel Xeon)."]}}